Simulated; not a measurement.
{"formula": "Li5Mn3O8", "space_group": "P1", "property": "magnetic ground state among collinear orders", "method": {"name": "r²SCAN+U (U = 1.7 eV on Mn)", "program": "dft", "known_error": "On oxides and halides with a U in our tests, it told rightly whether a magnet has a net moment or is an antiferromagnet in 158 of 184, missed measured ordered moments by 0.3 μB on average, and gave an order to 10 of 11 that really have none. Its competing phases and elements may have used any of our builds. Put on one zero, their energies agreed within 0.13 meV per atom in nine of ten, but about one magnetic run in fifty ended in another state."}, "notes": ["The moments are spins alone, and a site's is that within a sphere whose radius is about 0.4 of its atom's shortest bond.", "A label such as Mn1 counts that element's sites, in the structure's order.", "In our tests on oxides, the gap in r²SCAN with a U missed measured ones by 0.5 eV on average, and was about as often too wide as too narrow."], "caution": "Some of these results are doubtful; see the notes after them.", "structure": {"cell": {"a": 4.915, "b": 4.999, "c": 5.846, "alpha": 91.32, "beta": 91.3, "gamma": 108.51}, "sites": [["Li", "1a", 0, 0, 0], ["Li", "1a", -0.0009, 0.493, 0.7628], ["Li", "1a", 0.0022, 0.0053, 0.5312], ["Li", "1a", 0.4828, 0.9887, 0.7776], ["Li", "1a", 0.5112, 0.0043, 0.2616], ["Mn", "1a", 0.0061, 0.51, 0.2577], ["Mn", "1a", 0.5002, 0.5019, 0.5167], ["Mn", "1a", 0.5009, 0.499, 0.0037], ["O", "1a", 0.2515, 0.7334, 0.4949], ["O", "1a", 0.2535, 0.7212, 0.0289], ["O", "1a", 0.2658, 0.2902, 0.2543], ["O", "1a", 0.2664, 0.2533, 0.7848], ["O", "1a", 0.7126, 0.7245, 0.7727], ["O", "1a", 0.7522, 0.2805, 0.025], ["O", "1a", 0.7682, 0.2908, 0.4846], ["O", "1a", 0.7679, 0.7388, 0.2386]], "relaxed_in": "r²SCAN+U (U = 1.7 eV on Mn)", "starting_structure": "a calculated one from the Alexandria database"}, "values": {"magnetic_order": "antiferromagnetic", "kind_of_order_is_decided_in_this_method": true, "net_moment_μB_per_formula_unit": 0.0, "site_moments_μB": {"Mn1": [2.6, -2.6], "Mn2": [3.32, -3.32], "Mn3": [2.56, -2.56], "O4": [0.1, -0.1], "O8": [0.05, -0.05]}, "list_of_orders": [{"order": "the ground state's order (spins opposed in none of the Mn1–Mn3 pairs at 2.85 Å, none of the Mn2–Mn3 pairs at 2.85 Å, all of the Mn1–Mn2 pairs at 2.86 Å, all of the Mn1–Mn3 pairs at 2.89 Å and none of the Mn1–Mn2 pairs at 4.97 Å)", "energy_meV_per_magnetic_atom": -4.9}, {"order": "spins opposed in none of the Mn1–Mn3 pairs at 2.85 Å, none of the Mn2–Mn3 pairs at 2.85 Å, all of the Mn1–Mn2 pairs at 2.86 Å, all of the Mn1–Mn3 pairs at 2.89 Å and all of the Mn1–Mn2 pairs at 4.97 Å", "energy_meV_per_magnetic_atom": -4.7}, {"order": "spins opposed in all of the Mn1–Mn3 pairs at 2.85 Å, none of the Mn2–Mn3 pairs at 2.85 Å, all of the Mn1–Mn2 pairs at 2.86 Å, none of the Mn1–Mn3 pairs at 2.89 Å and all of the Mn1–Mn2 pairs at 4.97 Å", "energy_meV_per_magnetic_atom": -2.4}, {"order": "parallel spins", "energy_meV_per_magnetic_atom": 0}]}, "ground_state": {"method": "r²SCAN+U", "program": "dft", "energy_above_hull_meV_per_atom": 30}, "notes_on_the_results": {"notes": ["By their coarse meshes of k-points, the list's energies can be several meV off.", "Spins are opposed in all of the Mn1–Mn2 pairs at 2.84 Å and in none of the Mn2–Mn3 pairs at 2.85 Å. The spins form (1 −1 0) layers 2.0 Å apart, two up and two down.", "This is the lowest state found from 32 collinear starts. The list's distances and energies, per Mn, are from rougher runs with fewer k-points, on the structure relaxed from parallel spins. With the two compared states relaxed and with the full k-points, this state lies 5.2 meV per Mn below parallel spins. The list leaves out further states, from −2.2 up.", "The electrons with a U may settle in several states, and this is the lowest that a search found in this cell."]}}